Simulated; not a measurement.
{"formula": "MnRuZn2", "space_group": "P4/mmm", "property": "magnetocrystalline anisotropy and orbital moments", "method": {"name": "r²SCAN with spin–orbit coupling, in the projected form, by second variation, summed by tetrahedra", "program": "dft", "known_error": "On 20 ferromagnetic metals in our tests, given their measured structures and orders, it had the measured easy direction for 16 and the anisotropy constant within a factor of two for 10, but another order can reverse its sign. r²SCAN has no unique form for spins that can tilt. On 60 random magnets with small cells, in the DFT code but with smearing, older PAW data and coarser k-meshes, the spin–orbit part in its multicollinear form, which we trust less, differed from the projected form's by a median of 21%, and had the other sign for 6. In the projected form, second variation came within 10% of self-consistent runs for 56 of the 58 of those that had both."}, "notes": ["The anisotropy field is 2K/M, the magnetic hardness is √(K/μ₀M²), and the bound on the energy product is for a coercivity as large as that field.", "The anisotropy is for 0 K, and includes the dipolar energy. We haven't tested the orbital moments against measurements.", "The remaining notes are on the crystal's structure and ground state.", "r²SCAN can give a metal moments that are too large, or that the real one lacks, and can choose the wrong order."], "values": {"anisotropy_constant_MJ_per_m3": 2.56, "anisotropy_energy_meV_per_magnetic_atom": 0.87, "easy_axis": "c", "direction_is_clear_of_the_k_point_error": true, "anisotropy_field_T": 6.7, "magnetic_hardness_parameter": 1.86, "bound_on_the_energy_product_kJ_per_m3": 184, "spin_magnetisation_T": 0.96, "orbital_moments_μB": {"spins along c": {"Mn": 0.022, "Ru": 0.024}, "spins along a": {"Mn": 0.015, "Ru": 0.03}}}, "structure": {"cell": {"a": 3.777, "c": 3.834}, "sites": [["Mn", "1a", 0, 0, 0], ["Ru", "1c", 0.5, 0.5, 0], ["Zn", "2e", 0, 0.5, 0.5]], "relaxed_in": "r²SCAN", "starting_structure": "a calculated one from the Alexandria database"}, "ground_state": {"method": "r²SCAN", "program": "dft", "energy_above_hull_meV_per_atom": 0, "magnetic_order": "ferromagnetic"}, "notes_on_the_results": {"notes": ["Spin–orbit coupling is added to the collinear state by second variation. In r²SCAN the spin moments within atomic spheres are Mn 3.82, Ru 0.66 μB. The magnetic atoms are taken to be those of Mn.", "The easy axis is c. Spins at right angles to it, along a, cost 0.87 meV per magnetic atom more, so K = 2.56 MJ/m³, to within about 0.05 from the k-points and how they are summed.", "In meV per magnetic atom, the energy along a less that along c is made of +0.92 from spin–orbit coupling in second variation with smearing, +0.00 from removing the smearing and −0.04 from the dipolar fields between the atoms (without a sample's shape). Half the change in each element's spin–orbit energy is Mn +0.09, Ru +0.77, Zn +0.03. That splits what two elements cause together equally between them, and would add up to the first part if second order were exact.", "Orbital moments are means over a site's atoms, projected on orthogonalised (Löwdin) atomic orbitals, in second variation, and positive where parallel to the atom's spin.", "The dipolar part is summed over the spin density of the run without spin–orbit coupling. It leaves out each atom's field on itself, taking an atom to be all the points that lie nearest to it.", "In its projected form, r²SCAN sees the spin density only along the direction that is being tested, so a tilt of the spins away from that direction has no exchange field.", "The finest k-mesh has 5,488 points. The directions' energies are summed on it by tetrahedra, which have no smearing but converge more slowly with the k-mesh. The density, the spin and orbital moments and the elements' shares have a Gaussian smearing of 0.1 eV. The PAW data and the cutoff, of 528 eV, are the defaults of the DFT code."]}, "run_times": {"this_property": ["r²SCAN single point (4 atoms, 686 k-points, spin-polarised): 11 s on 4 vCPUs (Intel Xeon).", "NumPy and SciPy, dipolar sum over the spin density: 2 s on 4 vCPUs (Intel Xeon).", "r²SCAN single point with force-theorem magnetic anisotropy, continued from the converged state (4 atoms, 686 k-points, 5,488-point k-mesh for the non-self-consistent bands, spin-polarised): 74 s on 4 vCPUs (Intel Xeon).", "Together these used 5.8 vCPU-minutes."]}}